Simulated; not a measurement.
{"series": "Loss of H from MH3(OH) as a radical, in the gas", "what_changes": "the central atom, M", "about": "These values are gathered from the members' own records, and the series may have further members that aren't given here. A pair of members is compared in the methods that have both. The methods disagree on it if two put it in opposite orders, each by more than any stated margin, and it's otherwise too close to tell if one is within that margin. Signs are counted likewise. A percentage is null where the mean size is within the margin. Agreement between methods doesn't show that they're right.", "quantities": [{"quantity": "the reaction's enthalpy at 298 K, in kJ/mol", "methods_and_checks": ["Single points, in Gaussian bases, on PBE0-D3(BJ) structures, with shared vibrational and spin–orbit terms. CCSD(T) is in a triple-zeta basis, with MP2's correction to quadruple zeta. A member may never have been made. The check that follows covers only the members that are marked as within it. On 36 measured main-group bond enthalpies (nearly all to H, halogens or alkyls, and none of them to Ga or In), ωB97M-V is off by a mean of 10 kJ/mol (3.1%), and passes the marks that were set beforehand."], "members": [{"member": "SiH3(OH)", "note": "It's within the check.", "ωB97M-V": 389.4, "PBE0-D3(BJ)": 366.7, "r²SCAN-D4": 367.7, "ωB97M(2)": 389.2, "CCSD(T)": 388.6}, {"member": "GeH3(OH)", "note": "It's within the check.", "ωB97M-V": 343.0, "PBE0-D3(BJ)": 333.0, "r²SCAN-D4": 333.2, "ωB97M(2)": 349.2, "CCSD(T)": 352.2}, {"member": "SnH3(OH)", "note": "It's within the check.", "ωB97M-V": 309.6, "PBE0-D3(BJ)": 297.8, "r²SCAN-D4": 296.4, "ωB97M(2)": 312.5, "CCSD(T)": 314.1}], "agreement": {"margin": 4.0, "all methods": {"on_each_member's_sign": {"agree": 3, "disagree": 0}, "on_each_pair's_order": {"agree": 3, "disagree": 0}}, "PBE0-D3(BJ) against ωB97M-V": {"on_each_member's_sign": {"agree": 3, "disagree": 0}, "on_each_pair's_order": {"agree": 3, "disagree": 0}, "mean_difference": -14.8, "mean_absolute_difference_as_percent_of_the_mean_size": 4.3, "mean_absolute_difference_in_changes_between_members_as_percent_of_their_mean_size": 15.9}, "r²SCAN-D4 against ωB97M-V": {"on_each_member's_sign": {"agree": 3, "disagree": 0}, "on_each_pair's_order": {"agree": 3, "disagree": 0}, "mean_difference": -14.9, "mean_absolute_difference_as_percent_of_the_mean_size": 4.3, "mean_absolute_difference_in_changes_between_members_as_percent_of_their_mean_size": 14.9}, "ωB97M(2) against ωB97M-V": {"on_each_member's_sign": {"agree": 3, "disagree": 0}, "on_each_pair's_order": {"agree": 3, "disagree": 0}, "mean_difference": 2.97, "mean_absolute_difference_as_percent_of_the_mean_size": 0.9, "mean_absolute_difference_in_changes_between_members_as_percent_of_their_mean_size": 8.0}, "CCSD(T) against ωB97M-V": {"on_each_member's_sign": {"agree": 3, "disagree": 0}, "on_each_pair's_order": {"agree": 3, "disagree": 0}, "mean_difference": 4.3, "mean_absolute_difference_as_percent_of_the_mean_size": 1.4, "mean_absolute_difference_in_changes_between_members_as_percent_of_their_mean_size": 12.5}}}, {"quantity": "the length of the bond that breaks, in Å", "methods_and_checks": ["Relaxed in PBE0-D3(BJ), in the DFT code. On 33 measured gas-phase bond lengths, PBE0-D3(BJ) is off by a mean of 0.009 Å (0.5%), and passes the marks that were set beforehand."], "members": [{"member": "SiH3(OH)", "PBE0-D3(BJ)": 1.488}, {"member": "GeH3(OH)", "PBE0-D3(BJ)": 1.532}, {"member": "SnH3(OH)", "PBE0-D3(BJ)": 1.711}]}]}